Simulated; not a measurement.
{"formula": "SrCoGa6", "space_group": "P4/mmm", "property": "Bader charges", "method": {"name": "r²SCAN, with Bader's analysis of the density", "program": "our DFT code", "known_error": "In our tests on over 100 crystals, our DFT code's and VASP's mean charges of an element differed by 0.01 e in the median, and by about 0.3 e at most, in perchlorates, where our DFT code's match a calculation with all the electrons."}, "notes": ["Sites are numbered by element in the order of the structure's list, and are given only where an element's atoms differ by 0.05 e or more.", "A Bader charge is not an oxidation state: in a salt it's usually smaller, and in an alloy it also counts how the atoms share the space.", "Our own script averages the atoms' charges, and gives any maximum of the density on a bond between two like atoms of a non-metal or metalloid to those atoms.", "Electrons between the atoms, as in an electride, count as an atom's unless the density has a maximum there.", "The remaining notes are on the crystal's structure and ground state.", "r²SCAN puts the magnetic metals Cr, Fe and Co too low in energy beside many of their compounds, so one that has been made can seem unstable, most of all where that element is among its competing phases."], "structure": {"cell": {"a": 4.215, "c": 8.201}, "sites": [["Sr", "1a", 0, 0, 0], ["Co", "1b", 0, 0, 0.5], ["Ga", "2h", 0.5, 0.5, 0.1514], ["Ga", "4i", 0, 0.5, 0.3422]], "relaxed_in": "r²SCAN", "starting_structure": "a calculated one from the Alexandria database"}, "values": {"mean_charges_e": {"Sr": 1.32, "Co": -0.55, "Ga": -0.13}, "charges_of_unlike_sites_e": {"Ga1": -0.54, "Ga2": 0.08}, "mean_basin_volumes_Å3": {"Sr": 18.5, "Co": 14.8, "Ga": 18.7}}, "ground_state": {"method": "r²SCAN", "program": "our DFT code", "energy_above_hull_meV_per_atom": 60, "magnetic_order": "none"}, "run_times": {"this_property": ["Our DFT code, r²SCAN single point with Bader charges (8 atoms, 576 k-points): 30 s on 4 vCPUs (AMD EPYC)."]}}